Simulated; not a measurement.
{"formula": "Ti4RuBi2", "space_group": "I4/mcm", "property": "plasma frequency and Fermi velocity", "method": {"name": "r²SCAN", "program": "The DFT code and BoltzTraP2 26.3.1", "known_error": "In our tests on 28 metals, its plasma frequencies missed the measured ones by 13% in the median and were mostly too high, most of all in the magnets Fe and FeSn, at 1.7 and 2.6 times the measured."}, "notes": ["BoltzTraP2 interpolated the bands from 210 irreducible k-points. The sums over the Fermi surface are at 300 K, without spin–orbit coupling. The plasma frequency is Drude's, unscreened. All electrons are taken to have one mean free path λ, which isn't calculated. Correlations that make electrons heavier are left out.", "These are the figures of the magnetic order that is given, and can change much with that order.", "The remaining notes are on the crystal's structure and ground state.", "r²SCAN can give a metal moments that are too large, or that the real one lacks, and can choose the wrong order."], "caution": "The crystal's structure or ground state is in some doubt; see the notes after the results.", "structure": {"cell": {"a": 10.552, "c": 5.176}, "sites": [["Ti", "16k", 0.0823, 0.1983, 0], ["Ru", "4a", 0, 0, 0.25], ["Bi", "8h", 0.1418, 0.6418, 0]], "relaxed_in": "r²SCAN", "starting_structure": "a calculated one from the Open Quantum Materials Database"}, "values": {"plasma_frequency_eV": 1.45, "rms_fermi_velocity_1e5_m_per_s": 1.89, "resistivity_times_mean_free_path_1e-16_ohm_m2": 46.5, "lowest_plasma_frequency_eV": 0.94, "highest_plasma_frequency_eV": 2.13, "resistivity_times_mean_free_path_along_best_axis_1e-16_ohm_m2": 21.6, "resistivity_times_mean_free_path_along_worst_axis_1e-16_ohm_m2": 111, "spin_polarisation_of_current_percent": 97}, "ground_state": {"method": "r²SCAN", "program": "dft", "energy_above_hull_meV_per_atom": 84, "magnetic_order": "ferromagnetic", "kind_of_order_is_decided_in_this_method": false}, "notes_on_the_results": {"notes": ["The plasma frequency is 0.94 eV in the ab plane and 2.13 along c, with a root mean square of 1.45.", "The resistivity times λ is 111 × 10⁻¹⁶ Ω m² in the ab plane and 21.6 along c, with a harmonic mean of 46.5.", "The mean plasma frequency is 1.44 eV for the majority spin and 0.17 eV for the minority spin, which add in squares. In these sums the two spins have 0.45 and 0.01 states per eV and atom, with root-mean-square velocities of 1.90 and 1.46 × 10⁵ m/s. With one relaxation time, the current's spin polarisation is 97%, in favour of the majority spin.", "The remaining notes are on the crystal's structure and ground state.", "The magnetic order is undecided, since the lowest states are too close to rank with confidence."]}, "run_times": {"this_property": ["r²SCAN single point with band energies, 5 runs (14 atoms, 384 k-points, spin-polarised): from 37 s (bands at 110 k-points) to 88 s (bands at 320 k-points) on 16 vCPUs, summing to 4.9 min.", "BoltzTraP2, band interpolation and Boltzmann transport, 3 runs (14 atoms): from 5 s (19 bands, 42 irreducible k-points) to 5 s (20 bands, 210 irreducible k-points) on 4 vCPUs (AMD EPYC), summing to 15 s.", "Together these used 80 vCPU-minutes."]}}